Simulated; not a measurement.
{"formula": "MgFeP", "space_group": "Pnma", "property": "altermagnetism and spin splitting", "method": {"name": "r²SCAN", "program": "The DFT code and BoltzTraP2 26.3.1", "known_error": "Its classing of a given order agreed with a second analysis for all 137 antiferromagnets in our tests, and r²SCAN overstated the largest splitting by 40% in the one metal that we set against photoemission (Yang et al., arXiv:2405.12575)."}, "notes": ["These values belong to the calculated collinear order, which may well not be the real one, and another order would have others.", "The remaining notes are on the crystal's structure and ground state.", "r²SCAN puts the magnetic metals Cr, Fe and Co too low in energy beside many of their compounds, so one that has been made can seem unstable, most of all where that element is among its competing phases.", "r²SCAN can give a metal moments that are too large, or that the real one lacks, and can choose the wrong order."], "caution": "The crystal's structure or ground state is in some doubt; see the notes after the results.", "values": {"is_altermagnet": true, "largest_spin_moment_within_a_sphere_μB": 2.58, "wave_type": "d", "mean_splitting_in_the_top_1_eV_of_filled_states_eV": 0.086, "mean_splitting_in_the_bottom_1_eV_of_empty_states_eV": 0.069, "largest_splitting_in_those_filled_states_eV": 0.593, "largest_spin_polarisation_of_a_current_percent": 56, "is_clearly_below_other_sorts_of_order": null, "best_other_order_less_best_altermagnet_meV_per_magnetic_atom": 42}, "structure": {"cell": {"a": 6.497, "b": 3.694, "c": 7.144}, "sites": [["Mg", "4c", 0.0343, 0.25, 0.1736], ["Fe", "4c", 0.1172, 0.25, 0.5554], ["P", "4c", 0.2586, 0.25, 0.8693]], "relaxed_in": "r²SCAN", "starting_structure": "a calculated one from the Open Quantum Materials Database"}, "ground_state": {"method": "r²SCAN", "program": "dft", "energy_above_hull_meV_per_atom": 103, "magnetic_order": "antiferromagnetic"}, "notes_on_the_results": {"notes": ["In the calculated order, spins are parallel out to 3.69 Å, and opposed in all of the Fe–Fe pairs at 4.28 Å and in all at 4.38 Å. The real crystal's pattern can be another.", "It is an altermagnet, of d-wave type. No translation or inversion takes one spin's atoms to the other's, but a twofold screw rotation does. So the two spins' bands are split, with a sign that changes across two surfaces through Γ. Of the orders that were searched, the best that isn't an altermagnet lies 66 meV per Fe higher. An order that alternates from cell to cell is no altermagnet. For each of the 7 distinct ways to double the cell, the one that is most like this order was also run, with no atom moved from this order's own relaxed structure. The lowest of those, which alternates across the (001) planes, lies 42 meV per Fe higher. The energy that is given for the best other order counts the lowest of the doubled cells too.", "The splittings leave out spin–orbit coupling, and are between each band and the same band of the other spin at its k-point. A mean splitting is over a mesh of 1,009 k-points that is skewed to keep off the planes where symmetry allows no splitting. The largest splitting found in the top 1 eV of the filled states is 0.59 eV, between −0.31 and +0.28 eV from the Fermi level, at a point near k = (0.26, 0.13, 0.21). Bands are paired in order of energy, which understates a splitting where they cross. By BoltzTraP2, at 300 K and with one relaxation time for both spins, a current is polarised by up to 56%, one way along [1 0 1] and the other way along [1 0 −1]. Here k is in the reciprocal axes of the conventional cell.", "The remaining notes are on the crystal's structure and ground state.", "Another structure of this formula, one from OQMD in space group P4/nmm, lies 56 meV per atom below the crystal."]}, "run_times": {"this_property": ["r²SCAN single point with band energies (12 atoms, 500 k-points, bands at 504 k-points, spin-polarised): 38 s on 16 vCPUs (Intel Xeon).", "BoltzTraP2, band interpolation and Boltzmann transport for one spin (12 atoms, 5 bands, 328 irreducible k-points): 3 s on 16 vCPUs (Intel Xeon).", "r²SCAN single point, 8 runs (spin-polarised): from 15 s to 46 s (both of those: 24 atoms, 144 k-points) on 16 vCPUs (Intel Xeon), summing to 4.2 min.", "Together these used 79 vCPU-minutes."]}}